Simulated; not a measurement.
{"formula": "NiPdGaF6", "space_group": "C2/c", "property": "band gap", "method": {"name": "HSE06, without phonons or spin–orbit coupling", "program": "dft", "known_error": "In our tests on 44 magnetic insulators of 3d metals, HSE06 missed the measured gap, mostly an edge of absorption, by 0.7 eV on average, and was usually too wide."}, "notes": ["Whether the gap is direct is judged in the zone of the magnetic cell, which is twice as large as the crystal's primitive cell and folds its bands.", "Excitations within a partly filled d shell can absorb light far below this gap.", "The remaining notes are on the crystal's structure and ground state.", "r²SCAN+U can choose the wrong magnetic order, or give one to a crystal that really has none."], "caution": "The crystal's structure or ground state is in some doubt; see the notes after the results.", "structure": {"cell": {"a": 5.18, "b": 9.058, "c": 10.263, "beta": 94.54}, "sites": [["Ni", "4e", 0, 0.3722, 0.25], ["Pd", "4a", 0, 0, 0], ["Ga", "4e", 0, 0.7057, 0.25], ["F", "8f", 0.1499, 0.4538, 0.8523], ["F", "8f", 0.1867, 0.1472, 0.8552], ["F", "8f", 0.2151, 0.2221, 0.3497]], "relaxed_in": "r²SCAN+U (U = 2.4 eV on Ni)", "starting_structure": "a calculated one from the Alexandria database"}, "values": {"band_gap_eV": 2.97, "gap_type": "direct", "least_direct_gap_eV": 2.97, "sizes_of_the_largest_moments_within_atomic_spheres_μB": {"Ni": 1.75, "Pd": 0.83}}, "ground_state": {"method": "r²SCAN+U", "program": "dft", "energy_above_hull_meV_per_atom": 139, "band_gap_eV": 1.16, "magnetic_order": "antiferromagnetic", "kind_of_order_is_decided_in_this_method": false}, "notes_on_the_results": {"notes": ["The remaining notes are on the crystal's structure and ground state.", "The crystal's relaxation began in space group P-31c with 18 atoms in the primitive cell, and didn't keep that symmetry.", "The magnetic order is undecided, since the lowest states are too close to rank with confidence.", "The gap depends on the order: in r²SCAN+U and on the same k-points, another state, with a net moment of 1.0 μB per formula unit, has a gap that is 0.08 eV narrower."]}, "run_times": {"this_property": ["HSE06 single point with band energies (36 atoms, 16 k-points, bands at 4 k-points, spin-polarised): 68 s on 32 vCPUs (AMD EPYC)."]}}